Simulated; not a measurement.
{"formula": "PbSnS3", "space_group": "Pnma", "property": "relaxed structure and formation energy", "method": {"name": "r²SCAN+rVV10", "program": "dft", "known_error": "On compounds with a large volume per atom in our tests, it missed measured formation enthalpies by 0.06 eV per atom and volumes by 1.7% on average. Its competing phases and elements may have used any of our builds. Put on one zero, their energies agreed within 0.13 meV per atom in nine of ten, but about one magnetic run in fifty ended in another state."}, "notes": ["A learned potential took the relaxation's first steps, and DFT finished it. No distortion of lower symmetry was looked for, except any that an order of spins or orbitals brings, so the crystal may be unstable against one.", "The values with spin–orbit coupling rest on a further run, with no atom moved. All the others leave it out. In our tests on four compounds of Pb, formation energies lay 0.12 eV per atom below measured enthalpies on average without the coupling, and 0.03 below with it.", "The hull is built from a list of measured and predicted phases of these elements, in the same method. Most of those were relaxed by a learned potential and then loosely by DFT, which in a few left the potential's cell as it was.", "Without spin–orbit coupling, which lowers free atoms of Tl, Pb, Bi and Po, the cohesive energy is too high.", "A label such as S1 counts that element's sites, in the structure's order.", "The formation energy is relative to fcc Pb, grey Sn and orthorhombic S₈."], "caution": "Some of these results are doubtful; see the notes after them.", "structure": {"cell": {"a": 8.783, "b": 3.811, "c": 14.06}, "sites": [["Pb", "4c", -0.0054, 0.25, 0.1729], ["Sn", "4c", 0.1683, 0.25, 0.552], ["S", "4c", 0.0181, 0.25, 0.3947], ["S", "4c", 0.1598, 0.25, 0.9928], ["S", "4c", 0.2852, 0.25, 0.7132]], "relaxed_in": "r²SCAN+rVV10", "before_relaxation": {"source": "a calculated one from the Materials Project", "space_group": "Pnma", "cell": {"a": 9.066, "b": 3.855, "c": 14.433}, "sites": [["Pb", "4c", 0.0109, 0.25, 0.1688], ["Sn", "4c", 0.1637, 0.25, 0.5511], ["S", "4c", 0.0183, 0.25, 0.3966], ["S", "4c", 0.1648, 0.25, 0.9948], ["S", "4c", 0.2795, 0.25, 0.7097]]}}, "values": {"formation_energy_eV_per_atom": -0.599, "energy_above_hull_meV_per_atom": 0, "cohesive_energy_eV_per_atom": 3.76, "band_gap_eV": 1.2, "gap_is_direct": false, "least_direct_gap_eV": 1.24, "density_g_per_cm3": 5.96, "volume_Å3_per_atom": 23.53, "magnetic_order": "none", "formation_energy_with_spin_orbit_eV_per_atom": -0.549, "band_gap_with_spin_orbit_eV": 1.16, "least_direct_gap_with_spin_orbit_eV": 1.2, "dimensions_of_bonding": 3, "is_polar": false, "nearest_neighbours_Å": {"Sn–S": 2.49, "Pb–S": 2.77}, "neighbours": {"Pb": "6 S at 2.77 to 3.30 Å [2 more S at 3.50 Å]", "Sn": "6 S at 2.49 to 2.62 Å [SnS₆ octahedron, angles 85 to 96°]", "S1": "3 Sn (1 at 2.58 and 2 at 2.62 Å) and 1 Pb at 3.13 Å", "S2": "2 Sn at 2.57 Å (96° apart) and 3 Pb (1 at 2.92 and 2 at 3.30 Å)", "S3": "1 Sn at 2.49 Å and 2 Pb at 2.77 Å"}, "shortest_distances_of_other_pairs_Å": {"Sn–Sn": 3.81, "Pb–Pb": 3.81, "Pb–Sn": 3.91}, "lowest_mixture_of_other_formulas": [{"formula": "SnS2", "space_group": "P-3m1", "share_of_atoms": 0.6, "formation_energy_eV_per_atom": -0.521, "structure_is_from": "the Materials Project"}, {"formula": "PbS", "space_group": "Fm-3m", "share_of_atoms": 0.4, "formation_energy_eV_per_atom": -0.671, "structure_is_from": "the Materials Project"}], "energy_above_that_mixture_meV_per_atom": -17}, "measured": ["Measured: band gap 1.05 eV (orthorhombic).", "Measured: density 5.96 g/cm³ (orthorhombic).", "Measured: density 6.01 g/cm³ (orthorhombic, calculated from X-ray cell)."], "notes_on_the_results": {"notes": ["Through its 6 S, Pb shares edges with 4 Pb and 3 Sn, and corners with 5 Sn. Through its 6 S, Sn shares edges with 3 Pb and 4 Sn, and corners with 5 Pb.", "Learned potentials relaxed some other structures of this formula and put them higher, and DFT didn't calculate them, so one may still be lower.", "No moments survive from a start with parallel spins.", "The band gap is indirect, from a point near k = (0.13, 0, 0) to a point near k = (0, 0, 0.44). At their nearest, the two edges' k-points lie 0.22 Å⁻¹ apart. The least direct gap lies at a point near k = (0.04, 0, 0.43). Here k is in the reciprocal axes of the conventional cell.", "Spin–orbit coupling narrows the gap in r²SCAN+rVV10 little, if at all. In our tests on such compounds of Pb, Bi or Po, that gap was typically 20 to 30% narrower than HSE06's, which may itself be too wide."]}, "run_times": {"relaxation_and_ground_state": ["r²SCAN+rVV10 single point, 2 runs (20 atoms): 19 s (16 k-points) and 22 s (20 k-points, spin-polarised) on 4 vCPUs (Intel Xeon).", "r²SCAN+rVV10 relaxation, 2 runs (20 atoms): 26 s (20 k-points, 9 steps) and 45 s (84 k-points, 2 steps) on 4 vCPUs.", "r²SCAN+rVV10 single point with band energies (20 atoms, 20 k-points, bands at 92 k-points): 3 s on one H100 GPU.", "r²SCAN+rVV10 single point with band energies, 2 runs (20 atoms, 20 k-points): 7 s (bands at 18 k-points) and 12 s (bands at 50 k-points) on 16 vCPUs (AMD EPYC).", "r²SCAN+rVV10 single point with band energies (20 atoms, 20 k-points, bands at 30 k-points): 25 s on 4 vCPUs (Intel Xeon Platinum 8488C).", "r²SCAN+rVV10+SOC single point with band energies (20 atoms, 16 k-points, bands at 16 k-points): 3 s on one H100 GPU.", "Together these used 14 vCPU-minutes and 6 s of an H100."]}}